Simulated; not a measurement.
{"formula": "KTb(SeO4)2", "space_group": "P-3", "property": "effective masses", "method": {"name": "r²SCAN without spin–orbit coupling or phonons, as the bare bands' conductivity masses, averaged over each edge's carriers at 300 K", "program": "Our DFT code and BoltzTraP2 26.3.1"}, "notes": ["A carrier's mass is the harmonic mean over directions.", "The distance to the next band is the least at one k-point, among the states within 0.1 eV of the edge.", "Real 4f levels, which are left out, can lie within the gap, and then take the place of a band edge.", "Coordinates of k are in the reciprocal axes of the conventional cell.", "The remaining notes are on the crystal's structure and ground state.", "Tb is calculated as trivalent, with its 4f electrons held in the core, so their moment and levels are left out. Its PAW file is pslibrary's, regenerated with an added f projector that was set by agreement with VASP.", "Tb's filled 4f level can really lie above the anions' bands, and narrow the gap greatly.", "The gap in r²SCAN is usually too narrow, unless a real 4f level lies inside it."], "caution": "Some of these results are doubtful; see the notes after them.", "values": {"electron_mass_mₑ": 0.61, "electron_masses_by_direction_mₑ": {"in the ab plane": 0.58, "along c": 0.68}, "electron_density_of_states_mass_mₑ": 0.6, "effective_density_of_conduction_states_at_300_K_per_cm3": 1.2e+19, "conduction_bottom_at": "Γ", "distance_to_the_next_conduction_band_eV": 1.31, "hole_mass_mₑ": 11, "hole_masses_by_direction_mₑ": {"in the ab plane": 11, "along c": 10}, "hole_density_of_states_mass_mₑ": 17, "effective_density_of_valence_states_at_300_K_per_cm3": 1.7e+21, "valence_top_at": "near k = (0.33, 0.33, 0.11)", "distance_to_the_next_valence_band_eV": 0.0}, "structure": {"cell": {"a": 5.484, "c": 7.834}, "sites": [["K", "1a", 0, 0, 0], ["Tb", "1b", 0, 0, 0.5], ["Se", "2d", "1/3", "2/3", 0.2434], ["O", "2d", "1/3", "2/3", 0.0378], ["O", "6g", 0.0973, 0.3555, 0.3189]], "relaxed_in": "r²SCAN", "starting_structure": "a calculated one from the Alexandria database"}, "ground_state": {"method": "r²SCAN", "program": "our DFT code", "energy_above_hull_meV_per_atom": 0, "magnetic_order_without_4f_moments": "none"}, "notes_on_the_results": {"on_the_method": {"known_error": "We have no test on bands as narrow as its holes', whose masses depend strongly on the functional, and whose real carriers often hop as small polarons."}}, "run_times": {"this_property": ["Our DFT code, r²SCAN single point with band energies (12 atoms, 48 k-points, bands at 52 k-points): 12 s on 4 vCPUs (Intel Xeon).", "Our DFT code, r²SCAN single point with band energies, 4 runs (12 atoms, 48 k-points): from 12 s (bands at 124 k-points) to 19 s (bands at 320 k-points) on 16 vCPUs (Intel Xeon), summing to 57 s.", "BoltzTraP2, band interpolation and Boltzmann transport (12 atoms, 6 bands, 426 irreducible k-points): 5 s on 4 vCPUs (AMD EPYC).", "Together these used 16 vCPU-minutes."]}}